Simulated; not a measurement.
{"material": "amorphous Si₄O₅N₂", "defect": "holes trapped by the film itself, singly and as a closed-shell pair", "method": "These results are calculated by density functional theory, in the hybrid HSE06 unless a key names another functional. The film is modelled by 6 periodic cells, with no surface, which were chosen from 32 for a low energy, a wide gap and few dangling bonds. First learned NEP potentials quenched them from the melt at about 4 K/ps and a chosen density, with springs against gas molecules, and the learned PET-MAD-S 1.6 annealed those. r²SCAN then aged each by keeping whichever of over 100 local disturbances lowered it, and r²SCAN+rVV10 relaxed it to zero stress. Plain r²SCAN then relaxed its atoms once more. Each site is one cell, with the deepest trap that was found in it at each charge. A pair can lie elsewhere than a single carrier, or switch several bonds, so U needn't be one trap's. Our plane-wave PAW DFT code relaxed each charge at fixed volume and spin, first in r²SCAN (500 eV) from distorted starts and from the neighbouring charges' structures, and then in HSE06 (450 eV) from the best of those, at the k-point (¼, ¼, ¼), with Γ too for the band edges. Spin–orbit coupling and zero-point motion are left out. Charged cells have Kumagai and Oba's correction, and vertical levels that of Gake et al., both in our own code, with the film's dielectric constants from perturbation theory in r²SCAN, at Γ in one to three of its cells.", "known_error": "In our tests, mostly on vacancies, H and main-group guests in oxides and nitrides, a site's thermodynamic level in HSE06 moved by 0.05 eV in VASP at the same structures (root mean square), by 0.2 in a cell four times as large, and by 0.2 with 60% more starts, which moved a mean of six sites by 0.1. Most hardly moved, and a few by 1 eV or more. Those starts moved HSE06's vertical levels by 0.4 eV, and formation energies in both HSE06 and r²SCAN by 0.2, apart from two sites in Si₃N₄. Where we compared them, HSE06's gaps of such cells lay from about 1.5 eV under measured ones (SiO₂ and AlN) to about 1 over (Nb₂O₅), so whether a level near an edge is in a real film's gap isn't settled.", "check_against_measurements": "We found no measured level of an identified defect in an amorphous nitride. In HSE06, eleven vertical levels in amorphous oxides were 0.9 eV from measured absorption, photoemission and detrapping energies (root mean square), which misses our bar of 0.6, though an absorption also has the attraction that these leave out. The error in a change was 1.2 eV, against 2.1 for predicting none. HSE06's thermodynamic levels in two silicate glasses failed against redox potentials in melts: under 80% of pairs were in order, and changes were worse than predicting none. A melt compensates each charge and these cells don't, and the errors follow the defect's charge, by about 1 eV for each unit.", "warnings": ["Some of these results are doubtful; see the notes after them."], "definitions": "A level is the Fermi level at which two relaxed charges are equal in energy, whatever barrier lies between them. A vertical level keeps the atoms of its first charge, and has no attraction between electron and hole. Each method's edges are its own highest filled and lowest empty levels of the same cell with nothing added. They can be tail states, and they and the film's own traps can lie on the miscoordinated atoms that a fast quench leaves. U is the level at which a charge gains an electron less that at which it loses one. A carrier counts as spread if under about half of it lies in a sphere of 15 atoms' volume. So small a cell can't hold a shallow, hydrogen-like state. A state with no unpaired electron is spin-restricted. Each method has its own state of each charge, which is the lowest that it found, except that one with a spread carrier has to be 0.7 eV lower to count. Charges that weren't tried can be lower, as the film itself can trap further carriers. A bond is any contact within 0.45 Å of the covalent radii's sum that no third atom bridges at over 80°. An atom's spin or share is that in its Voronoi cell.", "charges_tried": ["+2", "+1", "0"], "site": "6 of 6", "the_host_cells_atoms_by_number_of_bonds_in_r2scan": {"N": {"2": 1, "3": 19}, "O": {"2": 50}, "Si": {"3": 1, "4": 39}}, "structure_before_relaxing_made_from_the_r2scan_host": {"lattice_angstrom": [[11.639, 0.125, -0.219], [0.125, 11.409, -0.137], [-0.219, -0.137, 11.221]], "positions_angstrom": {"N1": [8.12, 10.41, 4.03], "N2": [9.36, 0.56, 6.52], "N3": [5.11, 6.68, 9.82], "N4": [4.92, 9.62, 1.82], "N5": [10.39, 4.58, 4.05], "N6": [7.69, 3.04, 0.42], "N7": [8.94, 5.2, 1.93], "N8": [-0.1, 7.8, 9.24], "N9": [3.77, 2.01, 8.81], "N10": [6.03, 2.82, 7.15], "N11": [2.62, 10.43, 1.35], "N12": [6.72, 1.04, 2.52], "N13": [0.15, 7.5, 0.45], "N14": [10.82, 1.34, 8.37], "N15": [5.14, 2.8, 1.83], "N16": [5.77, 8.65, 4.25], "N17": [9.09, 8.79, 10.3], "N18": [6.52, 9.17, 8.76], "N19": [7.24, 10.09, 6.27], "N20": [10.32, 3.21, 6.05], "O21": [1.63, 0.79, 9.92], "O22": [9.0, 10.52, 8.47], "O23": [10.14, 2.74, 1.54], "O24": [1.78, 6.83, 2.58], "O25": [3.99, 0.15, 11.02], "O26": [11.39, 1.98, 3.76], "O27": [6.8, 8.66, 0.02], "O28": [10.94, 6.97, 2.81], "O29": [6.47, 1.94, 9.36], "O30": [1.51, 8.33, 7.02], "O31": [6.81, 4.61, 9.1], "O32": [7.72, 3.83, 5.15], "O33": [6.71, 7.11, 2.31], "O34": [9.65, 4.24, 10.77], "O35": [1.25, 3.5, 5.06], "O36": [3.26, 4.7, 9.05], "O37": [4.26, 7.05, 2.67], "O38": [3.21, 3.71, 6.64], "O39": [8.88, 7.87, 1.41], "O40": [0.13, 2.66, 10.81], "O41": [3.54, 6.96, 7.78], "O42": [3.2, 2.75, 0.05], "O43": [8.24, 10.43, 1.23], "O44": [1.72, 5.82, 6.23], "O45": [9.09, 5.71, 6.29], "O46": [4.17, 9.08, 10.32], "O47": [1.31, 2.94, 8.44], "O48": [11.62, 4.85, 1.42], "O49": [5.34, 0.11, 7.84], "O50": [7.44, 6.06, 0.03], "O51": [4.67, 9.39, 6.62], "O52": [8.29, 7.85, 5.11], "O53": [3.16, 5.06, 4.18], "O54": [0.12, 10.09, -0.1], "O55": [5.31, 2.63, 4.48], "O56": [4.01, 0.62, 3.23], "O57": [0.45, 9.22, 2.4], "O58": [0.14, 0.42, 1.9], "O59": [3.25, 4.86, 1.61], "O60": [8.62, 7.87, 7.78], "O61": [3.39, 7.6, 5.29], "O62": [9.38, 0.69, 2.84], "O63": [10.71, 7.83, 6.32], "O64": [7.2, 1.27, 5.3], "O65": [5.22, 4.52, -0.13], "O66": [11.38, 10.12, 7.49], "O67": [0.38, 5.12, 10.25], "O68": [3.37, 9.87, 4.19], "O69": [2.34, 6.84, 10.17], "O70": [8.63, 2.96, 8.0], "Si71": [11.46, 4.39, -0.17], "Si72": [0.51, 1.89, 9.44], "Si73": [4.17, 3.78, 0.84], "Si74": [3.1, 5.95, 2.8], "Si75": [10.68, 1.49, 2.4], "Si76": [2.38, 4.53, 5.5], "Si77": [6.56, 2.73, 5.54], "Si78": [10.83, 8.68, 10.42], "Si79": [4.06, 10.2, 0.36], "Si80": [3.13, 1.33, 10.28], "Si81": [7.97, 6.51, 1.48], "Si82": [9.78, 2.12, 7.2], "Si83": [5.96, 10.03, 7.37], "Si84": [7.32, 9.12, 4.83], "Si85": [7.12, 3.17, 8.47], "Si86": [9.25, 4.4, 5.37], "Si87": [10.52, 5.41, 2.57], "Si88": [3.54, 6.28, 9.24], "Si89": [11.34, 3.29, 4.67], "Si90": [5.46, 8.11, 2.62], "Si91": [0.43, 7.6, 2.13], "Si92": [8.14, 11.36, 5.52], "Si93": [6.05, 5.34, 10.33], "Si94": [9.06, 3.79, 0.85], "Si95": [4.32, 8.9, 5.12], "Si96": [8.29, 9.09, 8.79], "Si97": [2.52, 7.18, 6.57], "Si98": [2.87, 3.36, 8.21], "Si99": [8.32, 9.03, 0.45], "Si100": [0.73, 6.69, 10.3], "Si101": [0.03, 8.41, 7.64], "Si102": [8.13, 11.3, 2.59], "Si103": [9.18, 7.32, 6.36], "Si104": [0.88, 10.41, 1.33], "Si105": [5.59, 8.34, 9.97], "Si106": [10.26, 11.23, 7.73], "Si107": [6.69, 2.3, 1.39], "Si108": [5.2, 1.7, 3.16], "Si109": [5.31, 1.65, 8.22], "Si110": [3.7, 10.49, 2.74]}}, "gap_in_hse06_ev": 5.7, "gap_in_r2scan_ev": 4.69, "levels": [{"charges": "+2/+1", "above_valence_edge_in_hse06_ev": -1.05, "below_conduction_edge_in_hse06_ev": 6.75, "above_valence_edge_in_r2scan_ev": -1.93, "notes_on_hse06": ["Here it lies below the valence edge, so charge +2 is at best metastable."]}, {"charges": "+1/0", "above_valence_edge_in_hse06_ev": 0.15, "below_conduction_edge_in_hse06_ev": 5.55, "above_valence_edge_in_r2scan_ev": -0.35}, {"charges": "+2/0", "above_valence_edge_in_hse06_ev": -0.45, "below_conduction_edge_in_hse06_ev": 6.15, "above_valence_edge_in_r2scan_ev": -1.14, "notes_on_hse06": ["Here it lies below the valence edge, so charge +2 is at best metastable."]}], "vertical_levels": [{"from_charge": "+2", "to_charge": "+1", "above_valence_edge_in_hse06_ev": 3.64, "below_conduction_edge_in_hse06_ev": 2.06}, {"from_charge": "+1", "to_charge": "0", "above_valence_edge_in_hse06_ev": 1.42, "below_conduction_edge_in_hse06_ev": 4.28}], "u_by_charge_in_hse06_ev": {"+1": 1.2}, "states_in_hse06": [{"charge": "+2", "unpaired_electrons": 0, "carriers": "bound", "correction_included_in_hse06_ev": 1.38, "new_bonds_between_anions": ["N5–N7 at 1.60 Å"], "trapped_pairs": [{"what": "two holes, in a new bond", "mainly_on": [{"atom": "N5", "bonds": "N at 1.60, Si at 1.79, Si at 1.90, Si at 2.02 Å"}, {"atom": "N7", "bonds": "N at 1.60, Si at 1.78, Si at 1.92, Si at 1.93 Å"}]}], "other_minima": [{"uncorrected_energy_over_this_in_hse06_ev": 0.61, "unpaired_electrons": 0, "carriers": "some spread over the cell"}], "unpaired_electrons_tried_in_either_method": [0], "starts": {"HSE06": 3, "r²SCAN": 14}, "largest_force_ev_per_angstrom": 0.013, "relaxed_positions_of_atoms_that_moved_over_0.15_angstrom": {"N3": [5.13, 6.52, 9.84], "N5": [9.78, 4.64, 3.7], "N6": [7.83, 2.75, 0.48], "N7": [9.07, 4.93, 2.29], "N9": [3.61, 1.94, 8.75], "N10": [5.87, 2.85, 7.18], "N12": [6.71, 0.88, 2.51], "N15": [5.17, 2.66, 1.78], "N20": [10.03, 3.29, 5.86], "O21": [1.48, 0.78, 9.9], "O23": [10.33, 2.68, 1.6], "O24": [1.95, 6.86, 2.47], "O25": [3.89, 0.02, 10.91], "O26": [11.18, 1.85, 3.84], "O27": [6.9, 8.27, -0.01], "O28": [11.13, 7.0, 2.85], "O31": [6.91, 4.58, 9.23], "O32": [7.38, 3.98, 5.15], "O33": [6.9, 7.2, 2.57], "O34": [9.57, 4.34, 11.01], "O35": [0.72, 3.98, 4.74], "O36": [3.29, 4.63, 8.77], "O37": [4.45, 6.86, 2.7], "O38": [2.77, 3.47, 6.43], "O39": [9.01, 7.42, 1.24], "O40": [-0.01, 2.7, 10.77], "O42": [3.12, 2.6, 0.08], "O43": [8.12, 9.97, 1.44], "O46": [4.25, 8.94, 10.37], "O50": [7.21, 5.57, 0.49], "O55": [5.2, 2.52, 4.45], "O58": [0.34, 0.42, 2.0], "O62": [9.4, 0.46, 2.49], "O65": [5.11, 4.27, -0.28], "O67": [0.2, 5.19, 10.17], "O69": [2.36, 6.64, 10.16], "O70": [8.51, 2.98, 7.9], "Si73": [4.14, 3.61, 0.82], "Si75": [10.72, 1.32, 2.37], "Si76": [2.12, 4.55, 5.4], "Si77": [6.36, 2.73, 5.56], "Si80": [3.0, 1.24, 10.24], "Si81": [7.91, 6.34, 1.69], "Si86": [8.89, 4.49, 5.37], "Si87": [10.73, 5.53, 2.47], "Si89": [11.02, 3.26, 4.51], "Si91": [0.6, 7.65, 2.1], "Si93": [6.01, 5.17, 10.44], "Si94": [9.14, 3.55, 0.94], "Si98": [2.73, 3.28, 8.07], "Si99": [8.38, 8.73, 0.47], "Si102": [8.12, 11.12, 2.57], "Si105": [5.64, 8.18, 9.97], "Si107": [6.7, 2.11, 1.36]}}, {"charge": "+1", "unpaired_electrons": 1, "carriers": "bound", "lowest_of_the_charges_tried_at_fermi_levels": "below 0.15 eV", "correction_included_in_hse06_ev": 0.35, "atoms_with_most_spin": [{"atom": "N6", "spin": 0.8, "bonds": "Si at 1.63, Si at 1.70 Å"}], "other_minima": [{"uncorrected_energy_over_this_in_hse06_ev": 0.12, "unpaired_electrons": 1}], "unpaired_electrons_tried_in_either_method": [1], "starts": {"HSE06": 6, "r²SCAN": 9}, "largest_force_ev_per_angstrom": 0.037, "relaxed_positions_of_atoms_that_moved_over_0.15_angstrom": {"N6": [7.8, 2.91, 0.44], "O23": [10.0, 2.66, 1.51], "O65": [5.31, 4.4, -0.17]}}, {"charge": "0", "unpaired_electrons": 0, "lowest_of_the_charges_tried_at_fermi_levels": "above 0.15 eV", "unpaired_electrons_tried_in_either_method": [0], "starts": {"HSE06": 2, "r²SCAN": 2}, "largest_force_ev_per_angstrom": 0.026}], "notes_on_the_results": {"warnings": ["HSE06 often shares a hole between two O in silica, as at five of our six sites of Al there, where spin resonance finds it on one."]}}